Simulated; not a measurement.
{"formula": "KIO4", "space_group": "I4_1/a", "property": "the electronic and static permittivities, Born charges and optical vibrations at Γ", "method": {"name": "the dielectric response, starting from the crystal as relaxed in r²SCAN0", "program": "our DFT code", "run_in": "r²SCAN0", "as_run": ["Our DFT code calculated the response to a field and the vibrations at Γ by perturbation theory in r²SCAN0, for the relaxed crystal. The force constants come from a coarser k-mesh than usual, and are corrected by the change that r²SCAN shows between the two."], "by_quantity": ["birefringence: r²SCAN0, of the electrons alone, at long wavelengths; in size", "refractive index: r²SCAN0, of the electrons alone, at long wavelengths"], "in_general": "Perturbation theory gives the electronic permittivity and, except in most magnets, the Born charges. Where it can't take the ground state's functional, another stands in. Harmonic vibrations give the ions' part. Against measurements, r²SCAN's electronic permittivity was typically 5% off (HSE06's 2%), at worst 31% high or 66% low, and the top frequency 3%. Across 120 crystals, r²SCAN's static permittivity was typically 4% off below 20, and 21% above. Our DFT code gives the electrons' response and force constants. A repeat uses VASP. Our own scripts take slopes where runs give only forces or Berry phases, impose symmetry and sum rules, find the modes, and apply Gonze and Lee's formulas."}, "notes": ["Our DFT code calculated the response to a field and the vibrations at Γ by perturbation theory in r²SCAN0, for the relaxed crystal. The force constants come from a coarser k-mesh than usual, and are corrected by the change that r²SCAN shows between the two."], "structure": {"origin_choice": 2, "cell": {"a": 5.723, "c": 12.348}, "sites": [["K", "4a", 0, 0.25, 0.125], ["I", "4b", 0, 0.25, 0.625], ["O", "16f", 0.1336, 0.0341, 0.7045]], "relaxed_in": "r²SCAN0", "starting_structure": "a calculated one from the Materials Project"}, "values": {"electronic_permittivity": 2.48, "static_permittivity": 5.4, "refractive_index": 1.576, "birefringence": 0.022, "lowest_optical_vibration_at_Γ_in_cm⁻¹": 73, "highest_vibration_at_Γ_without_the_longitudinal_shift_in_cm⁻¹": 907, "highest_vibration_at_Γ_with_the_longitudinal_shift_in_cm⁻¹": 933}, "notes_on_the_results": {"notes": ["Electronic permittivity ε∞, with the ions held: 2.46 in the plane of a and b and 2.53 along c, with a mean of 2.48. Well below the gap and above the vibrations, the mean gives a refractive index of 1.576, and the birefringence is 0.022, with the higher index for a field along c.", "Born charges in e, as means over directions: K +1.29, I +3.48, O −1.19 (principal values −1.61, −1.02 and −0.95).", "Static permittivity, with the ions free and the cell held: 5.60 in the plane of a and b and 5.10 along c, with a mean of 5.44. Of the 2.95 that the ions add to the mean, 0.97 comes from the vibration at 106 cm⁻¹ (kinetic energy 82% O and 17% K), 0.60 from that at 140 cm⁻¹ (65% K and 25% O) and 0.41 from that at 320 cm⁻¹ (81% O and 19% I). The polar vibrations' mean frequency, weighted by what each adds and taken over inverse squares, is 142 cm⁻¹.", "Optical vibrations at Γ, without the longitudinal shift, run from 73 to 907 cm⁻¹, and number 33. The lowest one's kinetic energy is 65% I, 22% O and 13% K, and the highest one's 84% O and 16% I. With the field that a long polar wave brings, the highest frequency in any direction is 933 cm⁻¹."]}, "run_times": {"this_calculation": ["Our DFT code, r²SCAN0 DFPT Γ-point phonons with their ground state (12 atoms, 16 k-points): 4.5 min on 16 vCPUs (AMD EPYC).", "Our DFT code, r²SCAN DFPT Γ-point phonons with their ground state (12 atoms, 16 k-points): 2.6 min on 4 vCPUs (Intel Xeon).", "Our DFT code, r²SCAN DFPT Γ-point phonons with their ground state (12 atoms, 4×4×4 k-mesh): 88 s on 16 vCPUs (AMD EPYC).", "Our DFT code, r²SCAN0 single point (12 atoms, 16 k-points): 17 s on 16 vCPUs (Intel Xeon).", "Our DFT code, r²SCAN0 DFPT permittivity and Born charges with their ground state (12 atoms, 16 k-points): 2.3 min on 16 vCPUs (AMD EPYC).", "Together these used 2.5 vCPU-hours."]}}